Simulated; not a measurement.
{"formula": "Y2Mo3O12", "space_group": "Pba2", "property": "Seebeck coefficient against doping and temperature", "of": {"carriers": "electrons"}, "method": {"name": "Boltzmann equation at a constant relaxation time, on HSE06's bands without spin–orbit coupling, as our own script fitted them to its levels and r²SCAN's", "program": "The DFT code and BoltzTraP2 26.3.1", "known_error": "In our only tests with gaps over 1 eV in r²SCAN, on three oxides and TiCoSb, whose gaps reach 2.2 eV, it fell short of all 14 measured coefficients, typically by a third. Those tests were with spin–orbit coupling. Our checks add no k-points between the lines that a note describes, so a value can occasionally be off by several times what they show, above all where many bands cross near an edge, as in a supercell."}, "notes": ["Each mass is that of one parabolic band with as many electrons and the same conductivity or Seebeck coefficient.", "The values without an axis are for grains of all orientations side by side.", "While one sign of carrier conducts, the coefficient depends on how the relaxation time changes with energy, and not on its length. The second set of values has scattering in proportion to the density of states, which in doped crystals missed measurements by more, nearly always falling short, and sometimes had the wrong sign.", "The highest power factor is sought among the dopings of 10¹⁷ to 10²¹ per cm³ that give the coefficient the carriers' own sign, and leave the Fermi level within 0.5 eV of the gap.", "Doping only moves the Fermi level in the static crystal's bands, which is crude at 10²¹ per cm³. Phonon drag and polarons are left out, and whether the crystal can be so doped or so heated isn't calculated.", "The remaining notes are on the crystal's structure and ground state.", "A real form can lie above another if it is made at high pressure or temperature. DFT can also misrank two forms, as r²SCAN puts rutile above anatase, and hcp Co above bcc.", "In a wide-gap oxide of Ti, V, Nb, Ta, Mo or W, the gap in r²SCAN is typically 0 to 15% below the measured edge of absorption, by our tests."], "caution": "Some of these results are doubtful; see the notes after them.", "structure": {"cell": {"a": 10.319, "b": 10.353, "c": 10.601}, "sites": [["Y", "4c", 0.0067, 0.1876, 0], ["Y", "4c", 0.1878, 0.5038, 0.4744], ["Mo", "4c", 0.0026, 0.7937, 0.38], ["Mo", "4c", 0.205, 0.5119, 0.0936], ["Mo", "4c", 0.2422, 0.7563, 0.7368], ["O", "4c", 0.0065, 0.3726, 0.4284], ["O", "4c", 0.0224, 0.1951, 0.2166], ["O", "4c", 0.1188, 0.1168, 0.4566], ["O", "4c", 0.1141, 0.3854, 0.0278], ["O", "4c", 0.122, 0.8291, 0.8306], ["O", "4c", 0.1279, 0.9945, 0.0476], ["O", "4c", 0.1446, 0.1807, 0.837], ["O", "4c", 0.1546, 0.665, 0.0419], ["O", "4c", 0.1589, 0.8475, 0.4185], ["O", "4c", 0.1695, 0.6421, 0.6363], ["O", "4c", 0.1823, 0.3746, 0.6427], ["O", "4c", 0.1921, 0.5105, 0.2583]], "relaxed_in": "r²SCAN", "starting_structure": "a measured one from the Crystallography Open Database"}, "values": {"net_doping_per_cm3": [1e+18, 1e+19, 1e+20, 1e+21], "seebeck_coefficient_microvolt_per_K": {"300 K": [-593, -396, -205, -51], "600 K": [-670, -472, -275, -89], "900 K": [-709, -511, -313, -119]}, "seebeck_coefficient_with_scattering_by_density_of_states_microvolt_per_K": {"300 K": [-542, -344, -155, -12], "600 K": [-621, -422, -226, -46], "900 K": [-666, -468, -270, -78]}, "seebeck_coefficient_by_axis_microvolt_per_K": {"a": {"300 K": [-607, -410, -221, -74], "600 K": [-692, -493, -297, -108], "900 K": [-726, -528, -330, -132]}, "b": {"300 K": [-606, -408, -219, -76], "600 K": [-693, -495, -299, -113], "900 K": [-731, -533, -335, -139]}, "c": {"300 K": [-578, -380, -186, 6], "600 K": [-634, -435, -236, -29], "900 K": [-667, -469, -270, -65]}}, "conductivity_over_relaxation_time_1e18_per_ohm_m_s": {"300 K": [0.012, 0.12, 1.1, 7.5], "600 K": [0.0085, 0.085, 0.82, 5.9], "900 K": [0.0061, 0.061, 0.59, 4.5]}, "conductivity_over_relaxation_time_by_axis_1e18_per_ohm_m_s": {"a": {"300 K": [0.0094, 0.094, 0.93, 8.2], "600 K": [0.0081, 0.081, 0.79, 6.7], "900 K": [0.0063, 0.063, 0.62, 5.1]}, "b": {"300 K": [0.0092, 0.092, 0.9, 7.8], "600 K": [0.0078, 0.078, 0.77, 6.5], "900 K": [0.0062, 0.062, 0.61, 5.1]}, "c": {"300 K": [0.016, 0.16, 1.5, 6.6], "600 K": [0.0097, 0.097, 0.9, 4.6], "900 K": [0.0057, 0.057, 0.54, 3.2]}}, "fermi_level_above_the_conduction_band_bottom_eV": {"300 K": [-0.12, -0.06, 0.01, 0.13], "600 K": [-0.29, -0.17, -0.05, 0.11], "900 K": [-0.5, -0.32, -0.14, 0.07]}, "conductivity_mass_in_electron_masses": {"300 K": [2.4, 2.4, 2.5, 3.8], "600 K": [3.3, 3.3, 3.4, 4.8], "900 K": [4.6, 4.7, 4.8, 6.3]}, "seebeck_mass_in_electron_masses": {"300 K": [2.2, 2.2, 2.2, 1.7], "600 K": [2.0, 2.0, 1.9, 1.6], "900 K": [1.8, 1.8, 1.8, 1.5]}, "highest_power_factor_over_relaxation_time_1e10_W_per_m_K2_s": {"300 K": 5.0, "600 K": 7.8, "900 K": 8.2}, "doping_at_that_power_factor_per_cm3": {"300 K": 2e+20, "600 K": 3e+20, "900 K": 4e+20}, "seebeck_coefficient_at_that_power_factor_microvolt_per_K": {"300 K": -161, "600 K": -183, "900 K": -192}, "gap_of_these_bands_eV": 5.03}, "ground_state": {"method": "r²SCAN", "program": "dft", "energy_above_hull_meV_per_atom": 7, "magnetic_order": "none"}, "notes_on_the_results": {"notes": ["The bands are r²SCAN's, corrected by a fit to HSE06's own levels at 34 k-points. Near the edges the fit misses a point that is left out of it by about 1 meV, on average.", "The bands have a gap of 5.03 eV, against a gap of 3.98 eV in r²SCAN.", "Within 0.3 eV of their bottom, the conduction bands have minima at Γ (one valley), at the zone-boundary point k = (0.5, 0.5, 0) (one valley, 0.24 eV higher) and at the zone-boundary point k = (0.5, 0.5, 0) (one valley, 0.27 eV higher). Here k is in the reciprocal axes of the conventional cell. Valleys with a barrier of under 15 meV between them count as one. Where two bands cross, the interpolation can make the crossing look like a valley.", "These bands leave out spin–orbit coupling, which in so large a cell could need more than the 108 GiB of memory that we gave a run. It would change the coefficient wherever it splits or moves a band's edge. In the DFT code's r²SCAN, the bands have a gap of 3.98 eV with it, and a gap of 3.98 eV without.", "The sums count the calculated bands' states within 1.2 eV of the band edges, with BoltzTraP2's limit on the Fermi function's argument (fd._FD_XMAX) set to 60. For the second set, our script finds the mean squared velocity at each energy in bins of 0.005 meV, on up to eight randomly shifted k-meshes.", "BoltzTraP2 interpolated the bands from 207 k-points that symmetry leaves distinct, and misses further points near the edges by about 1 meV. The crystal's lattice planes lie up to 10.6 Å apart, so each k-point near a band edge was put on a line of 16 across the zone, at right angles to those planes. As a check, the sums were repeated with lines of half as many, and with a Fourier series that is smoother from one line to the next, each time with other random shifts. That changes the given tables of Seebeck coefficients and conductivities by 1% or less, with a coefficient's size taken as at least 86 μV/K and at most 500.", "The remaining notes are on the crystal's structure and ground state.", "The crystal lies 7 meV per atom above another structure of this formula, one built by analogy with a form of Sm₂Mo₃O₁₂, in space group C2/c."]}, "run_times": {"this_property": ["r²SCAN single point with band energies, 4 runs (68 atoms, 3×3×3 k-mesh): from 34 s (bands at 4 k-points) to 2.2 min (bands at 31 k-points) on 16 vCPUs (Intel Xeon), summing to 5.7 min.", "Gaussian-process model of a hybrid's correction to the bands, 3 runs: 1 s each on 4 vCPUs, summing to 3 s.", "HSE06 single point with band energies, 5 runs (68 atoms, 4 k-points, bands at 6 k-points, light settings): 1.7 to 2.4 min each on 32 vCPUs (Intel Xeon), summing to 9.5 min.", "r²SCAN single point with band energies, 4 runs (68 atoms, 3×3×3 k-mesh, bands at 43 k-points): 2.0 to 5.6 min each on 16 vCPUs (Intel Xeon), summing to 16 min.", "BoltzTraP2, band interpolation and Boltzmann transport, 3 runs (68 atoms, 72 bands): from 19 s to 30 s (both of those: 207 irreducible k-points) on 4 vCPUs (AMD EPYC), summing to 73 s.", "BoltzTraP2, band interpolation and search for valleys (68 atoms, 72 bands, 41 irreducible k-points): 3 s on 4 vCPUs (AMD EPYC).", "Together these used 11 vCPU-hours."]}}